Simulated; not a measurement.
{"formula": "Fr2LiAcBr6", "space_group": "Fm-3m", "property": "spin–orbit splittings at the band edges", "method": {"name": "r²SCAN with spin–orbit coupling", "program": "dft", "known_error": "In our tests on 11 semiconductors with no atom heavier than tellurium, r²SCAN's split-off energies were typically 5% under the measured ones (in Carrier and Wei, arXiv:cond-mat/0403409), while its gaps are usually too narrow, and its spin splittings have had only one test against measurement (Sakano et al., arXiv:1205.3005)."}, "notes": ["The bands, and so the gap, were made self-consistent with spin–orbit coupling, with no atom moved.", "The crystal has an inversion, which with time reversal keeps every level twofold, so no band's spins are split.", "The remaining notes are on the crystal's structure and ground state.", "Nearly all the compounds of Fr from which the hull is built are copies of like elements' compounds, so a missing competing phase is likelier than usual.", "The gap of a halide in r²SCAN+rVV10 is typically 25 to 35% too narrow, by our tests."], "structure": {"cell": {"a": 11.39}, "sites": [["Fr", "8c", 0.25, 0.25, 0.25], ["Li", "4a", 0, 0, 0], ["Ac", "4b", 0.5, 0.5, 0.5], ["Br", "24e", 0.2374, 0, 0]], "relaxed_in": "r²SCAN+rVV10", "starting_structure": "a guess, made by putting other elements into another crystal's structure, with its cell estimated from like compounds, by learned potentials and a fit to DFT's volumes"}, "values": {"r²SCAN_gap_without_the_coupling_eV": 4.93, "r²SCAN_gap_with_the_coupling_eV": 4.84, "valence_top_at": "Γ", "conduction_bottom_at": "Γ", "valence_spin_splitting_meV": 0, "valence_spin_splitting_coefficient_α_eV_Å": 0, "conduction_spin_splitting_meV": 0, "conduction_spin_splitting_coefficient_α_eV_Å": 0}, "ground_state": {"method": "r²SCAN+rVV10", "program": "dft", "energy_above_hull_meV_per_atom": 26, "magnetic_order": "none"}, "notes_on_the_results": {"notes": ["Without the coupling, the valence edge at Γ is a threefold level. With it, the second pair of levels there lies under 1 meV lower than the first, and the third 154 meV lower. The closest fit to one threefold level has a split-off energy of 154 meV. That doesn't count as a value, since without the coupling another level lies only 266 meV beyond it, and may be among those pairs.", "Without the coupling, the conduction edge isn't a threefold level that lies clear of the other bands, so it gets no split-off energy."]}, "run_times": {"this_property": ["r²SCAN single point, 2 runs (10 atoms): 11 s (3×3×3 k-mesh) and 12 s (5×5×5 k-mesh) on 4 vCPUs (Intel Xeon).", "r²SCAN single point with band energies, 2 runs (10 atoms, 3×3×3 k-mesh): 13 s (bands at 2 k-points) and 22 s (bands at 22 k-points) on 4 vCPUs (Intel Xeon).", "r²SCAN+SOC single point with band energies (10 atoms, 3×3×3 k-mesh, with a search for the band edges over many further k-points): 78 s on 16 vCPUs (Intel Xeon).", "Together these used 25 vCPU-minutes."]}}